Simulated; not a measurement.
{"formula": "Ba3LaTi4O12", "space_group": "P4/mmm", "property": "Bader charges", "method": {"name": "r²SCAN+U (U = 1.4 eV on Ti), with Bader's analysis of the density", "program": "our DFT code", "known_error": "In our tests on over 100 crystals, our DFT code's and VASP's mean charges of an element differed by 0.01 e in the median, and by about 0.3 e at most, in perchlorates, where our DFT code's match a calculation with all the electrons."}, "notes": ["A Bader charge is not an oxidation state: in a salt it's usually smaller, and in an alloy it also counts how the atoms share the space.", "Our own script averages the atoms' charges, and gives any maximum of the density on a bond between two like atoms of a non-metal or metalloid to those atoms.", "Electrons between the atoms, as in an electride, count as an atom's unless the density has a maximum there.", "The remaining notes are on the crystal's structure and ground state.", "r²SCAN+U can choose the wrong magnetic order, or give one to a crystal that really has none."], "caution": "The crystal's structure or ground state is in some doubt; see the notes after the results.", "structure": {"cell": {"a": 5.64, "c": 7.946}, "sites": [["Ba", "1a", 0, 0, 0], ["Ba", "1b", 0, 0, 0.5], ["Ba", "1c", 0.5, 0.5, 0], ["La", "1d", 0.5, 0.5, 0.5], ["Ti", "4i", 0, 0.5, 0.2516], ["O", "2e", 0, 0.5, 0.5], ["O", "2f", 0, 0.5, 0], ["O", "8r", 0.2555, 0.2555, 0.259]], "relaxed_in": "r²SCAN+U (U = 1.4 eV on Ti)", "starting_structure": "a guess, made by putting other elements into another crystal's structure, and relaxing or resizing it with learned potentials"}, "values": {"mean_charges_e": {"Ba": 1.56, "La": 2.18, "Ti": 2.29, "O": -1.34}, "mean_basin_volumes_Å3": {"Ba": 20.3, "La": 18.0, "Ti": 7.0, "O": 12.2}}, "ground_state": {"method": "r²SCAN+U", "program": "our DFT code", "energy_above_hull_meV_per_atom": 2, "magnetic_order": "ferromagnetic"}, "notes_on_the_results": {"notes": ["The remaining notes are on the crystal's structure and ground state.", "The ground state's Fermi level lies about 0.5 eV above a gap of about 2.4 eV, with 1 electron between them for every 20 atoms.", "The crystal comes out as a metal with its U, which suits insulators: a U favours moments, and an order of charges or orbitals that would open a gap can be missed."]}, "run_times": {"this_property": ["Our DFT code, r²SCAN+U single point with Bader charges (20 atoms, 392 k-points, spin-polarised): 44 s on 16 vCPUs (AMD EPYC)."]}}